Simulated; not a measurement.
{"formula": "InTiF4", "space_group": "C2/c", "property": "Bader charges", "method": {"name": "r²SCAN+U (U = 1.4 eV on Ti), with Bader's analysis of the density", "program": "our DFT code", "known_error": "In our tests on over 100 crystals, our DFT code's and VASP's mean charges of an element differed by 0.01 e in the median, and by about 0.3 e at most, in perchlorates, where our DFT code's match a calculation with all the electrons."}, "notes": ["A Bader charge is not an oxidation state: in a salt it's usually smaller, and in an alloy it also counts how the atoms share the space.", "Our own script averages the atoms' charges, and gives any maximum of the density on a bond between two like atoms of a non-metal or metalloid to those atoms.", "The remaining notes are on the crystal's structure and ground state.", "In our tests on five chlorides and bromides, the gap in r²SCAN with a U was up to 1.5 eV too narrow. We have tested no fluoride, whose gap may be several eV too narrow.", "r²SCAN+U can choose the wrong magnetic order, or give one to a crystal that really has none.", "A U can give moments to a compound with one d electron that really has none, as it does the metal SrVO₃, and VO₂, whose ions really pair."], "caution": "The crystal's structure or ground state is in some doubt; see the notes after the results.", "structure": {"cell": {"a": 13.225, "b": 5.167, "c": 5.621, "beta": 107.71}, "sites": [["In", "4e", 0, 0.2304, 0.25], ["Ti", "4c", 0.25, 0.25, 0], ["F", "8f", 0.1102, 0.3936, 0.9392], ["F", "8f", 0.207, 0.0546, 0.6734]], "relaxed_in": "r²SCAN+U (U = 1.4 eV on Ti)", "starting_structure": "a calculated one from the Open Quantum Materials Database"}, "values": {"mean_charges_e": {"In": 0.94, "Ti": 2.22, "F": -0.79}, "mean_basin_volumes_Å3": {"In": 26.2, "Ti": 8.1, "F": 14.3}}, "ground_state": {"method": "r²SCAN+U", "program": "our DFT code", "energy_above_hull_meV_per_atom": 0, "magnetic_order": "ferromagnetic", "kind_of_order_is_decided_in_this_method": false}, "notes_on_the_results": {"notes": ["The remaining notes are on the crystal's structure and ground state.", "The magnetic order is undecided, since the lowest states are too close to rank with confidence."]}, "run_times": {"this_property": ["Our DFT code, r²SCAN+U single point with Bader charges (12 atoms, 256 k-points, spin-polarised): 16 s on 16 vCPUs (AMD EPYC)."]}}